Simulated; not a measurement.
{"film": "organosilicate glass (SiCOH) with CH₂ as a quarter of its bridges", "gas": "H₂S", "bond": "Si–O", "reaction": "Si–O + H₂S → Si–SH + H–O", "method": "Plane-wave PAW DFT in VASP 6.6.1, at Γ, in fixed periodic cells with one molecule and no spin. The learned potential PET-MAD, with D3(BJ), proposed paths from each bond's roomiest sides, chose the bonds that DFT repeats, and chose the optimiser's steps. r²SCAN+rVV10 converged every minimum and saddle on its own forces at 400 eV, and relaxed down both sides of each saddle. Vibrations, and the energies that an outcome or a doubt quotes, are also at those settings. The other energies are single points at those structures, at 600 eV and with harder PAW datasets for most non-metals, in r²SCAN+rVV10, r²SCAN, rev-vdW-DF2 and PBE0-D3(BJ), of which the last three may prefer other structures. The top and the products were also tried as a triplet and with opposed spins, in r²SCAN+rVV10.", "cells": "The film is modelled by 5 periodic cells, with no surface, which were chosen from 12 for a low energy and a wide gap. Each was built from chosen groups, with no dangling bond, by Wooten, Winer and Weaire's bond switching on our own rough springs, at a chosen 1.75 g/cm³, so its chemistry is assumed, and a deposited film has more defects. The learned potential PET-MAD-S 1.6 then relaxed each, with or without a brief anneal, and kept whichever of 50 or more local disturbances lowered it, and r²SCAN+rVV10 relaxed it to zero stress. This record uses 3 of them, with their atoms relaxed again in VASP.", "atoms_in_a_cell": {"Si": 32, "C": 16, "O": 48, "H": 32}, "check_against_measurements": "These reactions missed our check against the literature, which is thin, and covers only H₂O and H₂ at Si–O, Ge–O, Si–Si and Si–N. With zero-point energies, r²SCAN+rVV10's lowest energies of reaction were 0.5 to 1.6 eV under four measured enthalpies, in silica, a sodium silicate and amorphous silicon, with one sign right. That mean error of 1.1 eV, or 530% of their size, misses both our first mark of 35% and the looser 0.3 eV that replaced it. Looking afterwards, we found each measured value between our lowest and typical ones, so these quickly made cells' most strained bonds are probably weaker than those that such measurements see. Only two of three measured orders were right, as H₂ came out harder to free from silicon than from its nitride. Two barriers met their mark of 25% on average, which says little: H₂'s release from silicon was 36% too high, and SiO₂'s typical barrier for H₂O matched a value that a model only extrapolates from the growth of cracks.", "known_errors": "In 14 such reactions of small molecules, all four functionals put the top too low against CCSD(T), by 0.16 to 0.23 eV on average (12 to 18%). So their agreement doesn't bound the error, and a rate may be 10³ to 10⁴ times too high at 25 °C, though tunnelling would raise the true one. Their energies of reaction were 0.03 to 0.05 eV off (4 to 8%). At 26 bonds in films, none of them a sulphide or selenide, our second DFT code agreed in r²SCAN+rVV10 to about 0.01 eV (1 to 2%). So did a 2×2×2 mesh, but for In₂O₃ and silicon's Si–Si, where it was 0.05 to 0.08 eV higher (3 to 13%). The search can miss the molecule's lowest pose near a bond, which leaves a barrier too low. The rest is by the learned potential. In a cell twice as wide, tops moved by 0.05 eV on average (3%) and products by 0.08 eV (13%), mostly down. The choice of random bonds leaves a typical value unsure by about 0.2 eV (11% of a top, and 27% of an energy of reaction), and a lowest value depends on these cells' few most strained bonds. In eight cases of silicon's compounds with no metal, a search with twice the effort moved no lowest or median top or energy of reaction by over 0.07 eV (7% of their mean size).", "definitions": "The molecule H–Y splits across one of the film's bonds M–X, to give M–Y and X–H. Here M is Si, X is O, and Y is the molecule's S. Energies over the free gas include the strain of making room in a cell of fixed volume, which a surface would spare, and which can outweigh the bonds' own energies in a dense film or for a large molecule. The molecule reacts alone, inside the film. A second molecule, a surface, a charge or a radical can lower the barrier greatly. Other reactions, as where H goes to an atom that isn't bonded to M, weren't searched, and may be easier or end lower. These products too may lie lower once they have moved further apart. The top is the path's highest saddle, and the barrier counts from the lowest minimum found before it, which is usually the intact molecule near the bond or bound to M. Its way through the film to that minimum isn't included, and may be the slower step. The potential also proposed other forms of the molecule and of the products near the path's two ends, and the ways between those and the path weren't followed. The energy of reaction is that of the products' lowest form found. Where the film relaxed lower once the gas was taken away, energies count from that. Rates are for one bond, by harmonic transition-state theory, with no tunnelling or back reaction. Only the molecule, M, X and X's own H vibrate, none more softly than 60 cm⁻¹. A prefactor goes with the barrier as given, and so holds the zero-point term. The rate at 1 bar is the rate once there times the chance that a molecule is there, in equilibrium with an ideal gas, and free energies have each gas at 1 bar. The film needn't last at these temperatures.", "search": "The cells have 288 such bonds. The potential searched 24 at random, and 24 more whose tops or products were their cell's lowest in a quicker look at the rest. At the random ones it found a saddle at 23 and products that didn't last at 1. Those counts aren't DFT's.", "summary_eV": {"the lowest top over the free gas": {"r²SCAN+rVV10": 1.43, "r²SCAN": 1.74, "rev-vdW-DF2": 1.3, "PBE0-D3(BJ)": 1.41}, "the barrier at the bond with the lowest top": {"r²SCAN+rVV10": 1.59, "r²SCAN": 1.6, "rev-vdW-DF2": 1.39, "PBE0-D3(BJ)": 1.61}, "the lowest energy of reaction": {"r²SCAN+rVV10": 0.33, "r²SCAN": 0.61, "rev-vdW-DF2": 0.28, "PBE0-D3(BJ)": 0.26}, "a typical top over the free gas": {"r²SCAN+rVV10": 2.24, "r²SCAN": 2.57, "rev-vdW-DF2": 2.11, "PBE0-D3(BJ)": 2.19, "note": "It's over 3 bonds. M and X stay bonded at 1 of them."}, "a typical barrier": {"r²SCAN+rVV10": 2.47, "r²SCAN": 2.52, "rev-vdW-DF2": 2.33, "PBE0-D3(BJ)": 2.46, "note": "It's over 3 bonds. M and X stay bonded at 1 of them."}, "a typical energy of reaction": {"r²SCAN+rVV10": 1.69, "r²SCAN": 2.03, "rev-vdW-DF2": 1.57, "PBE0-D3(BJ)": 1.64, "note": "It's over 3 bonds. M and X stay bonded at 1 of them."}}, "methods_agree_on": {"the sign of the lowest energy of reaction": true, "the sign of a typical energy of reaction": true, "the order of the bonds' tops": true, "the order of their energies of reaction": true}, "bonds": [{"cell": 1, "atoms_M_and_X": [13, 67], "chosen_for": "being typical", "outcome": "The path has one saddle. M and X stay bonded in the products.", "over_the_free_gas_and_the_bare_film_eV": {"before the top": {"r²SCAN+rVV10": -0.6, "r²SCAN": -0.3, "rev-vdW-DF2": -0.58, "PBE0-D3(BJ)": -0.62}, "top": {"r²SCAN+rVV10": 2.26, "r²SCAN": 2.6, "rev-vdW-DF2": 2.12, "PBE0-D3(BJ)": 2.19}, "products": {"r²SCAN+rVV10": 1.75, "r²SCAN": 2.1, "rev-vdW-DF2": 1.64, "PBE0-D3(BJ)": 1.68}}, "barrier_eV": {"r²SCAN+rVV10": 2.85, "r²SCAN": 2.9, "rev-vdW-DF2": 2.7, "PBE0-D3(BJ)": 2.81}, "r²SCAN+rVV10": {"zero-point_energies_to_add_eV": {"before the top": 0.06, "top": 0.12, "products": 0.15}, "top's_imaginary_wavenumber_with_the_rest_of_the_film_held_per_cm": 180, "bare_film": {"M's_neighbours_Å": "O 1.62, O 1.63, O 1.63, C 1.85", "X's_neighbours_Å": "Si 1.62, Si 1.64", "angles_at_X_from_M_degrees": [133], "distances_Å": {"M–X": 1.62}, "Bader_charges": {"M": 3.15, "X": -1.64}, "gap_at_Γ_eV": {"r²SCAN+rVV10": 5.5, "PBE0-D3(BJ)": 7.17}}, "before the top": {"distances_Å": {"M–X": 1.63, "M–Y": 4.92, "Y–H": 1.34, "X–H": 2.94}, "Bader_charges": {"M": 3.15, "X": -1.64, "Y": 0.04, "H": -0.01}, "Y's_neighbours_Å": "H 1.34, H 1.35", "gap_at_Γ_eV": {"r²SCAN+rVV10": 5.48, "PBE0-D3(BJ)": 7.12}}, "top": {"distances_Å": {"M–X": 1.91, "M–Y": 2.48, "Y–H": 2.42, "X–H": 0.98}, "Bader_charges": {"M": 3.0, "X": -1.49, "Y": -0.59, "H": 0.64}, "gap_at_Γ_eV": {"r²SCAN+rVV10": 4.18, "PBE0-D3(BJ)": 5.81}}, "products": {"distances_Å": {"M–X": 1.89, "M–Y": 2.3, "Y–H": 3.65, "X–H": 0.99}, "Bader_charges": {"M": 3.03, "X": -1.53, "Y": -0.61, "H": 0.67}, "Y's_neighbours_Å": "H 1.34, Si 2.30", "gap_at_Γ_eV": {"r²SCAN+rVV10": 4.35, "PBE0-D3(BJ)": 5.97}}, "atoms_about_M_at_the_top_Å": "Si(M) 0.00 0.00 0.00; O -0.28 1.15 1.14; O -1.28 0.46 -1.01; C -0.53 -1.72 0.46; O(X) 1.05 0.01 -1.59; H(H) 1.79 0.62 -1.38; H -1.57 -1.62 0.80; H 0.05 -2.07 1.32; S(Y) 2.31 -0.11 0.88; H 2.55 1.20 0.69; Si 1.73 -1.42 -2.32; O 0.77 -2.61 -1.84; H 1.57 -1.45 2.85; H 1.95 1.31 3.14; H 3.89 -0.63 -1.49; C 3.48 -1.59 -1.83; O 1.50 -1.17 -3.89; O 3.15 -2.89 0.85; O 2.57 3.41 -1.83", "rates": {"25 °C": {"log10_prefactor_per_s": 10.5, "log10_rate_once_there_per_s": -37.7, "log10_rate_at_1_bar_per_s": -37.7, "its_range_over_the_methods": [-41.4, -35.2], "free_energy_of_reaction_eV": 2.39}, "400 °C": {"log10_prefactor_per_s": 10.9, "log10_rate_once_there_per_s": -10.4, "log10_rate_at_1_bar_per_s": -13.1, "its_range_over_the_methods": [-15.7, -12.2], "free_energy_of_reaction_eV": 3.03}, "900 °C": {"log10_prefactor_per_s": 11.1, "log10_rate_once_there_per_s": -1.2, "log10_rate_at_1_bar_per_s": -5.3, "its_range_over_the_methods": [-6.8, -4.8], "free_energy_of_reaction_eV": 3.84}}}}, {"cell": 1, "atoms_M_and_X": [32, 54], "chosen_for": "being typical", "outcome": "The path has one saddle. The barrier counts from another minimum of the molecule's, which lies 0.08 eV under the path's start. The products' lowest form is 0.07 eV under the path's own end. M and X are still bonded at the path's end, so any barrier to their parting isn't included.", "over_the_free_gas_and_the_bare_film_eV": {"before the top": {"r²SCAN+rVV10": 0.37, "r²SCAN": 0.69, "rev-vdW-DF2": 0.43, "PBE0-D3(BJ)": 0.32}, "top": {"r²SCAN+rVV10": 2.26, "r²SCAN": 2.59, "rev-vdW-DF2": 2.19, "PBE0-D3(BJ)": 2.18}, "products": {"r²SCAN+rVV10": 1.36, "r²SCAN": 1.69, "rev-vdW-DF2": 1.25, "PBE0-D3(BJ)": 1.28}}, "barrier_eV": {"r²SCAN+rVV10": 1.89, "r²SCAN": 1.9, "rev-vdW-DF2": 1.76, "PBE0-D3(BJ)": 1.86}, "r²SCAN+rVV10": {"zero-point_energies_to_add_eV": {"before the top": 0.1, "top": 0.11, "products": 0.15}, "top's_imaginary_wavenumber_with_the_rest_of_the_film_held_per_cm": 308, "bare_film": {"M's_neighbours_Å": "O 1.60, O 1.62, O 1.62, O 1.63", "X's_neighbours_Å": "Si 1.62, Si 1.63", "angles_at_X_from_M_degrees": [136], "distances_Å": {"M–X": 1.62}, "Bader_charges": {"M": 3.26, "X": -1.64}, "gap_at_Γ_eV": {"r²SCAN+rVV10": 5.5, "PBE0-D3(BJ)": 7.17}}, "before the top": {"distances_Å": {"M–X": 1.62, "M–Y": 3.69, "Y–H": 1.34, "X–H": 2.72}, "Bader_charges": {"M": 3.26, "X": -1.64, "Y": 0.03, "H": 0.02}, "Y's_neighbours_Å": "H 1.34, H 1.34", "gap_at_Γ_eV": {"r²SCAN+rVV10": 4.98, "PBE0-D3(BJ)": 6.6}}, "top": {"distances_Å": {"M–X": 1.81, "M–Y": 2.65, "Y–H": 2.07, "X–H": 1.0}, "Bader_charges": {"M": 3.18, "X": -1.53, "Y": -0.53, "H": 0.63}, "gap_at_Γ_eV": {"r²SCAN+rVV10": 4.26, "PBE0-D3(BJ)": 5.84}}, "products": {"distances_Å": {"M–X": 2.13, "M–Y": 2.16, "Y–H": 3.46, "X–H": 0.98}, "Bader_charges": {"M": 3.13, "X": -1.49, "Y": -0.68, "H": 0.68}, "Y's_neighbours_Å": "H 1.34, Si 2.16", "gap_at_Γ_eV": {"r²SCAN+rVV10": 4.96, "PBE0-D3(BJ)": 6.57}}, "atoms_about_M_at_the_top_Å": "Si(M) 0.00 0.00 0.00; O -0.63 0.71 1.30; O -0.62 -1.48 -0.27; O 1.55 -0.39 0.33; O(X) -1.04 0.74 -1.28; H(H) -0.60 1.64 -1.28; S(Y) 1.42 2.00 -0.99; Si 2.37 0.14 1.66; Si -0.05 2.05 2.09; Si -1.33 0.33 -2.92; H 1.08 0.00 -3.20; H 0.72 3.10 -1.30; O -2.10 -1.07 -2.78; C 0.26 0.33 -3.85; H 2.33 2.61 1.78; H 0.07 3.91 0.46; O -2.32 1.50 -3.41; O -2.54 3.60 -1.00; H -0.21 3.67 -2.99; H 3.26 3.57 -0.27", "rates": {"25 °C": {"log10_prefactor_per_s": 12.2, "log10_rate_once_there_per_s": -19.8, "log10_rate_at_1_bar_per_s": -35.5, "its_range_over_the_methods": [-41.0, -34.2], "free_energy_of_reaction_eV": 2.0}, "400 °C": {"log10_prefactor_per_s": 12.4, "log10_rate_once_there_per_s": -1.8, "log10_rate_at_1_bar_per_s": -13.2, "its_range_over_the_methods": [-15.6, -12.6], "free_energy_of_reaction_eV": 2.64}, "900 °C": {"log10_prefactor_per_s": 12.4, "log10_rate_once_there_per_s": 4.3, "log10_rate_at_1_bar_per_s": -5.4, "its_range_over_the_methods": [-6.8, -5.1], "free_energy_of_reaction_eV": 3.44}}}}, {"cell": 2, "atoms_M_and_X": [2, 61], "chosen_for": "low products", "outcome": "The path has one saddle.", "over_the_free_gas_and_the_bare_film_eV": {"before the top": {"r²SCAN+rVV10": -0.44, "r²SCAN": -0.14, "rev-vdW-DF2": -0.41, "PBE0-D3(BJ)": -0.49}, "top": {"r²SCAN+rVV10": 2.35, "r²SCAN": 2.69, "rev-vdW-DF2": 2.31, "PBE0-D3(BJ)": 2.3}, "products": {"r²SCAN+rVV10": 0.33, "r²SCAN": 0.61, "rev-vdW-DF2": 0.28, "PBE0-D3(BJ)": 0.26}}, "barrier_eV": {"r²SCAN+rVV10": 2.79, "r²SCAN": 2.83, "rev-vdW-DF2": 2.72, "PBE0-D3(BJ)": 2.79}, "r²SCAN+rVV10": {"zero-point_energies_to_add_eV": {"before the top": 0.05, "top": 0.09, "products": 0.13}, "top's_imaginary_wavenumber_with_the_rest_of_the_film_held_per_cm": 243, "bare_film": {"M's_neighbours_Å": "O 1.59, O 1.61, O 1.62, O 1.63", "X's_neighbours_Å": "Si 1.62, Si 1.63", "angles_at_X_from_M_degrees": [131], "distances_Å": {"M–X": 1.62}, "Bader_charges": {"M": 3.27, "X": -1.64}, "gap_at_Γ_eV": {"r²SCAN+rVV10": 5.43, "PBE0-D3(BJ)": 7.13}}, "before the top": {"distances_Å": {"M–X": 1.62, "M–Y": 5.34, "Y–H": 1.34, "X–H": 5.14}, "Bader_charges": {"M": 3.27, "X": -1.64, "Y": 0.02, "H": 0.01}, "Y's_neighbours_Å": "H 1.34, H 1.34", "gap_at_Γ_eV": {"r²SCAN+rVV10": 5.08, "PBE0-D3(BJ)": 6.75}}, "top": {"distances_Å": {"M–X": 1.78, "M–Y": 2.51, "Y–H": 2.12, "X–H": 1.03}, "Bader_charges": {"M": 3.18, "X": -1.55, "Y": -0.54, "H": 0.64}, "gap_at_Γ_eV": {"r²SCAN+rVV10": 4.38, "PBE0-D3(BJ)": 5.98}}, "products": {"distances_Å": {"M–X": 3.03, "M–Y": 2.12, "Y–H": 5.32, "X–H": 0.97}, "Bader_charges": {"M": 3.15, "X": -1.48, "Y": -0.71, "H": 0.66}, "Y's_neighbours_Å": "H 1.34, Si 2.12", "gap_at_Γ_eV": {"r²SCAN+rVV10": 4.88, "PBE0-D3(BJ)": 6.55}}, "atoms_about_M_at_the_top_Å": "Si(M) 0.00 0.00 0.00; O 1.47 -0.32 -0.59; O -1.12 -0.59 1.06; O -0.77 -0.44 -1.40; O(X) -0.31 1.74 -0.20; H(H) -0.18 1.94 0.80; S(Y) 1.08 0.85 2.10; H 0.27 0.29 3.00; Si 0.67 2.97 -0.94; O 1.94 2.92 0.07; H 3.27 0.83 1.18; O -1.93 1.33 2.84; O -1.44 3.57 1.53; O -0.19 4.30 -0.64; Si -2.00 2.95 2.92; Si -0.59 4.81 0.88", "rates": {"25 °C": {"log10_prefactor_per_s": 11.0, "log10_rate_once_there_per_s": -36.2, "log10_rate_at_1_bar_per_s": -36.8, "its_range_over_the_methods": [-42.3, -36.0], "free_energy_of_reaction_eV": 0.92}, "400 °C": {"log10_prefactor_per_s": 11.2, "log10_rate_once_there_per_s": -9.7, "log10_rate_at_1_bar_per_s": -13.7, "its_range_over_the_methods": [-16.2, -13.3], "free_energy_of_reaction_eV": 1.5}, "900 °C": {"log10_prefactor_per_s": 11.2, "log10_rate_once_there_per_s": -0.8, "log10_rate_at_1_bar_per_s": -5.6, "its_range_over_the_methods": [-7.1, -5.4], "free_energy_of_reaction_eV": 2.23}}}}, {"cell": 2, "atoms_M_and_X": [19, 74], "chosen_for": "a low top", "outcome": "The path has one saddle. The barrier counts from another minimum of the molecule's, which lies 0.04 eV under the path's start. With the rest of the film held, the reacting atoms have no unstable vibration at the top, so their softest stands in for it, and any rate is rougher.", "over_the_free_gas_and_the_bare_film_eV": {"before the top": {"r²SCAN+rVV10": -0.47, "r²SCAN": -0.17, "rev-vdW-DF2": -0.45, "PBE0-D3(BJ)": -0.51}, "top": {"r²SCAN+rVV10": 1.48, "r²SCAN": 1.81, "rev-vdW-DF2": 1.44, "PBE0-D3(BJ)": 1.38}, "products": {"r²SCAN+rVV10": 0.98, "r²SCAN": 1.29, "rev-vdW-DF2": 1.06, "PBE0-D3(BJ)": 0.86}}, "barrier_eV": {"r²SCAN+rVV10": 1.96, "r²SCAN": 1.98, "rev-vdW-DF2": 1.89, "PBE0-D3(BJ)": 1.89}, "r²SCAN+rVV10": {"zero-point_energies_to_add_eV": {"before the top": 0.06, "top": 0.13, "products": 0.14}, "bare_film": {"M's_neighbours_Å": "O 1.62, O 1.63, O 1.64, C 1.87", "X's_neighbours_Å": "Si 1.63, Si 1.65", "angles_at_X_from_M_degrees": [138], "distances_Å": {"M–X": 1.63}, "Bader_charges": {"M": 3.14, "X": -1.64}, "gap_at_Γ_eV": {"r²SCAN+rVV10": 5.43, "PBE0-D3(BJ)": 7.13}}, "before the top": {"distances_Å": {"M–X": 1.64, "M–Y": 4.36, "Y–H": 1.35, "X–H": 3.38}, "Bader_charges": {"M": 3.14, "X": -1.64, "Y": 0.04, "H": -0.02}, "Y's_neighbours_Å": "H 1.34, H 1.35", "gap_at_Γ_eV": {"r²SCAN+rVV10": 5.12, "PBE0-D3(BJ)": 6.79}}, "top": {"distances_Å": {"M–X": 2.34, "M–Y": 2.25, "Y–H": 2.03, "X–H": 0.98}, "Bader_charges": {"M": 2.96, "X": -1.46, "Y": -0.6, "H": 0.61}, "gap_at_Γ_eV": {"r²SCAN+rVV10": 4.94, "PBE0-D3(BJ)": 6.61}}, "products": {"distances_Å": {"M–X": 3.87, "M–Y": 2.11, "Y–H": 2.07, "X–H": 0.98}, "Bader_charges": {"M": 3.02, "X": -1.49, "Y": -0.66, "H": 0.63}, "Y's_neighbours_Å": "H 1.35, Si 2.11", "gap_at_Γ_eV": {"r²SCAN+rVV10": 5.37, "PBE0-D3(BJ)": 7.04}}, "atoms_about_M_at_the_top_Å": "Si(M) 0.00 0.00 0.00; O -0.33 -0.88 -1.35; O 1.34 0.81 -0.56; C -1.18 1.42 0.32; S(Y) -0.92 -1.57 1.32; O(X) 1.67 -0.84 1.40; H -0.74 2.35 -0.05; H -1.39 1.54 1.39; H(H) 1.07 -1.52 1.76; H -0.93 -0.83 2.44; Si -1.60 -0.86 -2.37; H 1.85 -2.27 -0.79; H 0.98 -3.23 0.42; H 3.51 1.04 0.52; C 1.70 -3.29 -0.41; Si 2.92 -0.31 2.35; O 2.35 0.84 3.33; C 4.09 0.30 1.09; H 4.33 -0.52 0.40; O 3.40 -1.54 3.31", "rates": {"25 °C": {"log10_prefactor_per_s": 10.2, "log10_rate_once_there_per_s": -22.8, "log10_rate_at_1_bar_per_s": -23.1, "its_range_over_the_methods": [-28.4, -21.9], "free_energy_of_reaction_eV": 1.6}, "400 °C": {"log10_prefactor_per_s": 10.7, "log10_rate_once_there_per_s": -4.0, "log10_rate_at_1_bar_per_s": -7.7, "its_range_over_the_methods": [-10.2, -7.0], "free_energy_of_reaction_eV": 2.21}, "900 °C": {"log10_prefactor_per_s": 10.8, "log10_rate_once_there_per_s": 2.4, "log10_rate_at_1_bar_per_s": -2.4, "its_range_over_the_methods": [-3.8, -2.0], "free_energy_of_reaction_eV": 2.98}}}}, {"cell": 3, "atoms_M_and_X": [10, 53], "chosen_for": "a low top", "outcome": "The path has one saddle. With the rest of the film held, the reacting atoms have no unstable vibration at the top, so their softest stands in for it, and any rate is rougher.", "over_the_free_gas_and_the_bare_film_eV": {"before the top": {"r²SCAN+rVV10": -0.16, "r²SCAN": 0.14, "rev-vdW-DF2": -0.09, "PBE0-D3(BJ)": -0.19}, "top": {"r²SCAN+rVV10": 1.43, "r²SCAN": 1.74, "rev-vdW-DF2": 1.3, "PBE0-D3(BJ)": 1.41}, "products": {"r²SCAN+rVV10": 0.68, "r²SCAN": 0.96, "rev-vdW-DF2": 0.64, "PBE0-D3(BJ)": 0.62}}, "barrier_eV": {"r²SCAN+rVV10": 1.59, "r²SCAN": 1.6, "rev-vdW-DF2": 1.39, "PBE0-D3(BJ)": 1.61}, "r²SCAN+rVV10": {"zero-point_energies_to_add_eV": {"before the top": 0.06, "top": 0.09, "products": 0.13}, "bare_film": {"M's_neighbours_Å": "O 1.63, O 1.63, O 1.64, C 1.86", "X's_neighbours_Å": "Si 1.62, Si 1.64", "angles_at_X_from_M_degrees": [135], "distances_Å": {"M–X": 1.64}, "Bader_charges": {"M": 3.15, "X": -1.64}, "gap_at_Γ_eV": {"r²SCAN+rVV10": 5.35, "PBE0-D3(BJ)": 7.01}}, "before the top": {"distances_Å": {"M–X": 1.64, "M–Y": 4.16, "Y–H": 1.34, "X–H": 2.4}, "Bader_charges": {"M": 3.15, "X": -1.64, "Y": 0.07, "H": -0.03}, "Y's_neighbours_Å": "H 1.34, H 1.34", "gap_at_Γ_eV": {"r²SCAN+rVV10": 5.03, "PBE0-D3(BJ)": 6.64}}, "top": {"distances_Å": {"M–X": 1.97, "M–Y": 2.46, "Y–H": 2.0, "X–H": 1.01}, "Bader_charges": {"M": 3.0, "X": -1.53, "Y": -0.59, "H": 0.64}, "gap_at_Γ_eV": {"r²SCAN+rVV10": 4.78, "PBE0-D3(BJ)": 6.34}}, "products": {"distances_Å": {"M–X": 3.91, "M–Y": 2.16, "Y–H": 2.21, "X–H": 0.97}, "Bader_charges": {"M": 3.01, "X": -1.48, "Y": -0.66, "H": 0.65}, "Y's_neighbours_Å": "H 1.34, Si 2.16", "gap_at_Γ_eV": {"r²SCAN+rVV10": 5.35, "PBE0-D3(BJ)": 7.03}}, "atoms_about_M_at_the_top_Å": "Si(M) 0.00 0.00 0.00; O -0.01 1.52 -0.60; O 0.26 -0.91 -1.38; C -1.61 -0.84 0.51; O(X) 1.87 -0.39 0.47; H(H) 1.72 -0.32 1.47; H -2.34 -0.57 -0.28; S(Y) 0.16 0.52 2.40; H -2.02 -0.47 1.45; H 1.05 1.52 2.49; Si 3.40 0.05 -0.07; O 3.17 0.79 -1.46; O 4.03 0.98 1.09; O 4.32 -1.25 -0.25", "rates": {"25 °C": {"log10_prefactor_per_s": 11.1, "log10_rate_once_there_per_s": -15.8, "log10_rate_at_1_bar_per_s": -21.2, "its_range_over_the_methods": [-26.4, -19.0], "free_energy_of_reaction_eV": 1.28}, "400 °C": {"log10_prefactor_per_s": 11.2, "log10_rate_once_there_per_s": -0.7, "log10_rate_at_1_bar_per_s": -6.9, "its_range_over_the_methods": [-9.1, -5.9], "free_energy_of_reaction_eV": 1.88}, "900 °C": {"log10_prefactor_per_s": 11.2, "log10_rate_once_there_per_s": 4.4, "log10_rate_at_1_bar_per_s": -1.8, "its_range_over_the_methods": [-3.1, -1.2], "free_energy_of_reaction_eV": 2.62}}}}, {"cell": 3, "atoms_M_and_X": [19, 49], "chosen_for": "being typical", "outcome": "The path has one saddle.", "over_the_free_gas_and_the_bare_film_eV": {"before the top": {"r²SCAN+rVV10": -0.48, "r²SCAN": -0.24, "rev-vdW-DF2": -0.49, "PBE0-D3(BJ)": -0.52}, "top": {"r²SCAN+rVV10": 2.2, "r²SCAN": 2.53, "rev-vdW-DF2": 2.03, "PBE0-D3(BJ)": 2.19}, "products": {"r²SCAN+rVV10": 1.96, "r²SCAN": 2.31, "rev-vdW-DF2": 1.81, "PBE0-D3(BJ)": 1.96}}, "barrier_eV": {"r²SCAN+rVV10": 2.67, "r²SCAN": 2.77, "rev-vdW-DF2": 2.52, "PBE0-D3(BJ)": 2.71}, "r²SCAN+rVV10": {"zero-point_energies_to_add_eV": {"before the top": 0.03, "top": 0.12, "products": 0.13}, "top's_imaginary_wavenumber_with_the_rest_of_the_film_held_per_cm": 102, "bare_film": {"M's_neighbours_Å": "O 1.60, O 1.61, O 1.61, O 1.63", "X's_neighbours_Å": "Si 1.62, Si 1.63", "angles_at_X_from_M_degrees": [144], "distances_Å": {"M–X": 1.63}, "Bader_charges": {"M": 3.28, "X": -1.64}, "gap_at_Γ_eV": {"r²SCAN+rVV10": 5.35, "PBE0-D3(BJ)": 7.01}}, "before the top": {"distances_Å": {"M–X": 1.63, "M–Y": 5.07, "Y–H": 1.34, "X–H": 3.3}, "Bader_charges": {"M": 3.28, "X": -1.64, "Y": 0.02, "H": -0.01}, "Y's_neighbours_Å": "H 1.34, H 1.34", "gap_at_Γ_eV": {"r²SCAN+rVV10": 5.3, "PBE0-D3(BJ)": 7.0}}, "top": {"distances_Å": {"M–X": 2.04, "M–Y": 2.32, "Y–H": 2.22, "X–H": 0.98}, "Bader_charges": {"M": 3.15, "X": -1.48, "Y": -0.6, "H": 0.64}, "gap_at_Γ_eV": {"r²SCAN+rVV10": 4.46, "PBE0-D3(BJ)": 6.09}}, "products": {"distances_Å": {"M–X": 2.94, "M–Y": 2.17, "Y–H": 2.39, "X–H": 0.96}, "Bader_charges": {"M": 3.15, "X": -1.44, "Y": -0.63, "H": 0.64}, "Y's_neighbours_Å": "H 1.35, Si 2.17", "gap_at_Γ_eV": {"r²SCAN+rVV10": 4.98, "PBE0-D3(BJ)": 6.59}}, "atoms_about_M_at_the_top_Å": "Si(M) 0.00 0.00 0.00; O 1.43 0.61 -0.41; O -0.69 0.86 1.21; O -0.98 0.48 -1.25; O(X) -0.02 -1.78 -1.00; S(Y) 0.80 -1.59 1.48; H(H) 0.80 -2.17 -0.66; H 1.42 -0.71 2.29; H -1.51 -0.77 2.47; Si -1.25 -2.93 -1.15; O -2.55 -2.39 -0.42; O -1.43 -3.06 -2.71; O -0.66 -4.26 -0.45", "rates": {"25 °C": {"log10_prefactor_per_s": 9.4, "log10_rate_once_there_per_s": -35.8, "log10_rate_at_1_bar_per_s": -35.8, "its_range_over_the_methods": [-40.2, -33.2], "free_energy_of_reaction_eV": 2.56}, "400 °C": {"log10_prefactor_per_s": 9.9, "log10_rate_once_there_per_s": -10.1, "log10_rate_at_1_bar_per_s": -12.8, "its_range_over_the_methods": [-15.3, -11.5], "free_energy_of_reaction_eV": 3.16}, "900 °C": {"log10_prefactor_per_s": 10.0, "log10_rate_once_there_per_s": -1.5, "log10_rate_at_1_bar_per_s": -5.2, "its_range_over_the_methods": [-6.6, -4.4], "free_energy_of_reaction_eV": 3.89}}}}], "run_times": ["r²SCAN+rVV10 relaxation of the film alone, in VASP, 3 runs (128 atoms): 240 to 320 s each on 16 vCPUs (AMD EPYC, Intel Xeon).", "a search for the reaction's paths with the learned potential PET-MAD and D3(BJ), 3 runs (131 atoms): 4,756 to 8,757 s each on 8 vCPUs (AMD EPYC, Intel Xeon).", "r²SCAN+rVV10 search for the saddle and its two sides, in VASP, with the learned potential PET-MAD choosing the steps, 6 runs (131 atoms): 1,806 to 3,112 s each on 16 vCPUs (AMD EPYC, Intel Xeon).", "r²SCAN+rVV10 relaxation of the products, in VASP, with the learned potential PET-MAD choosing the steps, 6 runs (131 atoms): 223 to 380 s each on 16 vCPUs (AMD EPYC, Intel Xeon).", "single points in r²SCAN+rVV10, then rev-vdW-DF2, then r²SCAN, then PBE0-D3(BJ), in VASP, 22 runs (3 to 131 atoms): 213 to 2,111 s each on 16 vCPUs (AMD EPYC, Intel Xeon).", "r²SCAN+rVV10 vibrations of the reacting atoms, by finite differences, in VASP, 24 runs (128 to 131 atoms): 526 to 2,480 s each on 16 vCPUs (AMD EPYC, Intel Xeon).", "r²SCAN+rVV10 single points with no spin, opposed spins and as a triplet, in VASP, 12 runs (131 atoms): 445 to 2,049 s each on 16 vCPUs (AMD EPYC, Intel Xeon).", "r²SCAN+rVV10 relaxation of the film once the gas is taken out, in VASP, with the learned potential PET-MAD choosing the steps, 6 runs (128 atoms): 198 to 544 s each on 16 vCPUs (AMD EPYC, Intel Xeon).", "r²SCAN+rVV10 relaxation and vibrations of the free gas, in VASP (3 atoms): 383 s on 16 vCPUs (AMD EPYC)."]}